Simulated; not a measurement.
{"material": "a (111) superlattice of perovskite SrTiO₃ and CaHfO₃, with 3 and 1 planes of cations in turn, stress-free", "wanted": "its permittivity, soft modes and gap, as a capacitor's dielectric", "series": ["a (111) superlattice of perovskite SrTiO₃ and another oxide, with 3 and 1 planes of cations in turn, stress-free: that oxide changes", "a (111) superlattice of perovskite SrTiO₃ and CaHfO₃, stress-free: the number of planes of each changes"], "method": "Plane-wave PAW DFT in VASP 6.6.1 (a patched build, r10), at 0 K and without spin, in a neutral periodic cell, Sr₆Ca₂Ti₆Hf₂O₂₄. It has a cutoff of 600 eV, mostly the GW potentials, a correction for Pulay stress, and 8 k-points, moved a quarter of a step off Γ. The learned potential PET-MAD searched for distortions from 34 shaken starts, and PBEsol relaxed its lowest 2 minima and went on from the lowest. Each functional relaxed the atoms and the lattice itself, and went on downhill wherever a vibration at Γ was unstable, alone or with a strain, whose stiffness was taken from the learned potential. So only distortions with this cell's period were tried. Force constants are by central differences: along all 117 directions in PBEsol, and along the soft and polar ones (19 in r²SCAN+rVV10 and 20 in the LDA) in the others, with PBEsol's between the rest. Optical permittivities and Born charges are by perturbation theory, which VASP doesn't have for meta-GGAs. So each permittivity that is labelled r²SCAN+rVV10 has that functional's structure and forces, but PBEsol's optical part and Born charges on that structure. For fields of 1 MV/cm, the atoms are relaxed at fixed strain under the field's forces on their zero-field Born charges, with the symmetry that the field leaves. Gaps are on a finer mesh through Γ. A hybrid's is for the r²SCAN+rVV10 structure, as PBEsol's gap there plus the hybrid's change from it on a coarse mesh. The dielectric-dependent hybrid is PBE0 with its share of exact exchange set to 1 over PBEsol's mean optical permittivity there.", "definitions": "Permittivities are relative and at fixed strain, for one domain with classical ions at 0 K, and have no part from moving walls, hopping defects or carriers. a, b and c are the conventional axes of the ideal perovskite structure, as this cell deforms them. Where it shears them, values along a, b and c are along the three perpendicular directions that lie nearest to them. A mean is a third of the trace. A numerical range is for every force constant being 0.1 eV/Å² stiffer or softer, and a permittivity is given as over a value where a direction that carries a dipole is too flat to resolve. The permittivity between two fields is the change in electric displacement over the change in field, each applied to the relaxed cell. An axis's soft mode is the lowest transverse vibration that gives at least a tenth of the ions' permittivity along it, or else the one that gives most. Where several give about a tenth, a slight change in the forces can change which that is. A negative frequency is an imaginary one. A polar distortion is one that allows a polarisation which the ions on their ideal sites wouldn't, and may be only a dopant's off-centring. Shifts are from the nearest ideal sites, less the anions' mean shift. Their polarisation has no part from the electrons, and includes that of the atoms that move around a dopant or vacancy, which isn't ferroelectricity. Space groups hold within 0.012 Å, and coordinations are Hoppe's effective ones. A cell's framework is the bonds of the cations on Ti's sites, up to 1.3 times each one's mean length. The cell counts as its phase while it keeps most of the ideal framework's bonds, gains few others, and keeps roughly its shape, so it may be tilted, distorted, or rebuilt around a dopant.", "known_errors": ["Against measurements, where the first method is judged by marks that were set beforehand. In these checks alone, a cell with any polar distortion counts as having a 1/ε of 0, since none of the measured crystals is ferroelectric.", "1/ε of titanates and KTaO₃ at room temperature, in r²SCAN+rVV10, PBEsol and the LDA: 5 values are off by a mean 46%, 61% and 32%, or with signs −43%, −61% and −12% (mark 20%). That misses. Scored again afterwards, with each polar cell's own permittivity: 5 values are off by a mean 36%, 42% and 32%, or with signs −33%, −41% and −12%.", "1/ε of rutile, titanates and BaZrO₃ under 50 K, in r²SCAN+rVV10, PBEsol and the LDA: 6 values are off by a mean 32%, 49% and 31%, or with signs −27%, −49% and −2.7% (mark 20%). That misses.", "1/ε between undoped oxides or their axes, in r²SCAN+rVV10, PBEsol and the LDA: 20 changes are off by 23%, 24% and 26% of their mean size (mark 50%); the sign is right in 20, 20 and 20 of 20 (mark 80%). That passes. Scored again afterwards, with each polar cell's own permittivity: 20 changes are off by 24%, 26% and 26% of their mean size; the sign is right in 20, 19 and 20 of 20.", "Whether a crystal, alloy or strained film is ferroelectric when cold, in r²SCAN+rVV10, PBEsol and the LDA: it's right in 17, 15 and 17 of 19 (mark 80%). That passes.", "SrTiO₃'s permittivity between ±1 MV/cm at room temperature, from a fit that is probably extrapolated, and which of two directions in rutile a field lowers more, in r²SCAN+rVV10, PBEsol and the LDA: 1 value is off by 39%, 54% and 17%, or with signs 39%, 54% and 17% (mark 30%); the sign is right in 1, 1 and 1 of 1 (mark 100%). That misses.", "Undoped oxides' soft modes at room temperature, in r²SCAN+rVV10, PBEsol and the LDA: 11 values are off by a mean 17%, 27% and 15%, or with signs −14%, −27% and −9% (mark 15%). That misses.", "Undoped oxides' lattice constants at room temperature, in r²SCAN+rVV10, PBEsol and the LDA: 12 values are off by a mean 0.2%, 0.3% and 1.2%, or with signs −0.2%, −0.3% and −1.2% (mark 0.5%). That passes.", "Undoped oxides' optical permittivity, which for the first method is PBEsol's on its structure, in r²SCAN+rVV10, PBEsol and the LDA: 7 values are off by a mean 15%, 16% and 15%, or with signs 15%, 16% and 15% (mark 10%). That misses.", "Undoped oxides' gaps, mostly optical ones, in HSE06, the dielectric-dependent hybrid, r²SCAN+rVV10, PBEsol and the LDA: 18 values are off by a mean 8%, 6%, 29%, 42% and 40%, or with signs −2.6%, 3.0%, −29%, −42% and −40% (mark 10%); 11 changes are off by 38%, 20%, 38%, 48% and 43% of their mean size (mark 50%); the sign is right in 10, 11, 10, 9 and 10 of 11 (mark 80%). That passes.", "No superlattice has a check against measurements.", "Undoped SrTiO₃ is slightly ferroelectric here in r²SCAN+rVV10 and PBEsol, but not in the LDA, so a change that undoes this can raise its permittivity. The real crystal isn't polar even when cold, because of its ions' quantum motion, which is left out here.", "A ferroelectric cell's permittivity is that of one frozen domain. So a dopant or strain that makes it more polar can lower it here, and yet raise it at room temperature, by bringing the Curie point nearer. No such permittivity has a check against measurements.", "A finer k-mesh moved a soft mode's force constant by up to 0.1 eV/Å² in rutile, anatase and SrTiO₃, which is about 3% of a permittivity of 100, and 30% of one of 1,000. Equivalent axes can differ by as much. Four cases were repeated whole on finer meshes, which moved their gaps by under 1%.", "In the first 63 repeats in Quantum ESPRESSO, with other potentials, PBEsol's 1/ε differed by a median 3%. Soft crystals differed more: KTaO₃'s permittivity was about 330 here and 2,500 there, and BaO's 109 and 75.", "The learned potential slightly favours polar forms. Of the first 135 cells that were searched again from another seed, two ended lower, by 1 and 4 meV per formula unit. "], "doubts": ["Some of these results are doubtful; see the notes after them."], "static_permittivity_normal_to_the_layers": {"r²SCAN+rVV10": 69.2, "PBEsol": 63.4, "LDA": 62.1}, "static_permittivity_along_a_b_c": {"r²SCAN+rVV10": [74.5, 74.5, 74.5], "PBEsol": [70.0, 70.0, 70.0], "LDA": [62.3, 62.3, 62.3]}, "mean_static_permittivity": {"r²SCAN+rVV10": 74.5, "PBEsol": 70.0, "LDA": 62.3}, "principal_static_permittivities": {"r²SCAN+rVV10": [69.2, 77.1, 77.1], "PBEsol": [63.4, 73.3, 73.3], "LDA": [62.1, 62.3, 62.3]}, "optical_permittivity_along_a_b_c": {"PBEsol on the r²SCAN+rVV10 structure": [5.6, 5.6, 5.6], "PBEsol": [5.55, 5.55, 5.55], "LDA": [5.61, 5.61, 5.61]}, "normal to the layers": {"static_permittivity's_numerical_range": {"r²SCAN+rVV10": [66.6, 72.1], "PBEsol": [61.1, 66.0], "LDA": [60.0, 64.5]}, "permittivity_between_fields_of_±1_MV_per_cm": {"r²SCAN+rVV10": 72.3, "PBEsol": 65.7, "LDA": 63.5}, "polarisation_gained_in_each_field_uC_per_cm2": {"r²SCAN+rVV10": [7.28, 5.35], "PBEsol": [6.51, 4.95], "LDA": [6.25, 4.83]}, "energy_stored_in_each_field_J_per_cm3": {"r²SCAN+rVV10": [3.87, 2.58], "PBEsol": [3.44, 2.38], "LDA": [3.28, 2.3]}}, "soft_mode_along_a_b_c_per_cm": {"r²SCAN+rVV10": [166, 166, 166], "PBEsol": [166, 166, 166], "LDA": [175, 175, 175]}, "its_share_of_the_ions'_permittivity": {"r²SCAN+rVV10": [0.41, 0.41, 0.41], "PBEsol": [0.38, 0.38, 0.38], "LDA": [0.3, 0.3, 0.3]}, "the_cell's_lowest_and_highest_optical_vibration_per_cm": {"PBEsol": [75, 837]}, "gap_eV": {"r²SCAN+rVV10": 2.98, "PBEsol": 2.63, "LDA": 2.62, "HSE06": 4.14, "dielectric-dependent hybrid": 4.21}, "dielectric-dependent_hybrid's_share_of_exact_exchange": 0.179, "space_group": {"r²SCAN+rVV10": "R3, whose arrangement is itself polar", "PBEsol": "R3, whose arrangement is itself polar", "LDA": "R3, whose arrangement is itself polar"}, "a_b_c_A": {"r²SCAN+rVV10": [3.93, 3.93, 3.93], "PBEsol": [3.927, 3.926, 3.926], "LDA": [3.89, 3.89, 3.89]}, "angles_deg": {"r²SCAN+rVV10": [89.9, 89.9, 89.9], "PBEsol": [89.8, 89.8, 89.8], "LDA": [89.8, 89.8, 89.9]}, "volume_per_formula_unit_A3": {"r²SCAN+rVV10": 60.69, "PBEsol": 60.54, "LDA": 58.86}, "mean_polar_shift_of_Ti_along_a_b_c_A": {"r²SCAN+rVV10": [-0.055, -0.055, -0.055], "PBEsol": [-0.067, -0.066, -0.066], "LDA": [-0.059, -0.059, -0.059]}, "polarisation_of_the_ions'_shifts_by_formal_charges_uC_per_cm2": {"r²SCAN+rVV10": 17.4, "PBEsol": 21.1, "LDA": 20.0}, "mean_angle_at_the_anions_that_join_octahedra_deg": {"r²SCAN+rVV10": 163.4, "PBEsol": 162.3, "LDA": 162.0}, "what_explains_them_in_r²SCAN+rVV10": {"by_element": {"Sr": {"mean_bond_A": 2.717, "shortest_bond_A": 2.528, "coordination": 10.5, "largest_shift_A": 0.13, "mean_PBEsol_born_charge_along_a_b_c_e": [2.51, 2.51, 2.51]}, "Ca": {"mean_bond_A": 2.457, "shortest_bond_A": 2.386, "coordination": 6.3, "largest_shift_A": 0.37, "mean_PBEsol_born_charge_along_a_b_c_e": [2.5, 2.5, 2.5]}, "Ti": {"mean_bond_A": 1.953, "shortest_bond_A": 1.886, "coordination": 5.8, "largest_shift_A": 0.11, "mean_PBEsol_born_charge_along_a_b_c_e": [6.55, 6.55, 6.55]}, "Hf": {"mean_bond_A": 2.057, "shortest_bond_A": 2.035, "coordination": 6.0, "largest_shift_A": 0.09, "mean_PBEsol_born_charge_along_a_b_c_e": [6.44, 6.44, 6.44]}, "O": {"largest_shift_A": 0.42, "mean_PBEsol_born_charge_along_a_b_c_e": [-3.01, -3.01, -3.01]}}, "framework's_bonds": {"ideal": 48, "lost": 0, "new": 0}, "valence_edge": {"over_the_mean_potential_at_the_oxygen_cores_eV": 121.96, "elements'_shares": {"O": 0.96}}, "conduction_edge": {"over_the_mean_potential_at_the_oxygen_cores_eV": 124.94, "elements'_shares": {"Ti": 0.86, "O": 0.06, "Hf": 0.05}}}, "changes": {"from": "perovskite SrTiO₃, stress-free", "1000 over the mean static permittivity": {"r²SCAN+rVV10": 11.9, "PBEsol": 11.2, "LDA": 14.6, "methods_agree_on_the_sign": "yes"}, "the gap, in eV": {"r²SCAN+rVV10": 0.6, "PBEsol": 0.51, "LDA": 0.64, "HSE06": 0.65, "dielectric-dependent hybrid": 0.79, "methods_agree_on_the_sign": "yes"}}, "second_code": {"method": "PBEsol in Quantum ESPRESSO 7.5, with PseudoDojo's norm-conserving potentials at 100 Ry, on VASP's PBEsol structure and k-points. It has its own optical permittivity, Born charges and forces, with the ions free only along VASP's responses to fields. A negative inverse means that this structure is unstable there.", "1000_over_each_principal_static_permittivity": {"VASP": [13.6, 13.6, 15.8], "Quantum ESPRESSO": [13.7, 13.7, 15.3]}, "mean_optical_permittivity": {"VASP": 5.55, "Quantum ESPRESSO": 5.49}, "its_pressure_less_VASP's_GPa": -0.9}, "r²SCAN+rVV10_structure": {"cell_A": [[3.925, -3.925, 0.0], [3.944, 3.944, 7.869], [-3.925, -3.925, 7.85]], "fractional_positions": {"Sr": "0.4999 0.9995 0.5002; 0.5001 0.2533 0.7489; 0.9999 0.9995 0.0002; 0.0001 0.2533 0.2489; 0.0000 0.4905 0.5032; 0.5000 0.4905 0.0032", "Ca": "0.0000 0.7149 0.7617; 0.5000 0.7149 0.2617", "Ti": "0.0000 0.1210 0.6263; 0.0000 0.3678 0.8774; 0.5000 0.1210 0.1263; 0.5000 0.3678 0.3774; 0.5000 0.6202 0.6266; 0.0000 0.6202 0.1266", "Hf": "0.5000 0.8707 0.8764; 0.0000 0.8707 0.3764", "O": "0.9549 0.0114 0.4984; 0.2690 0.0112 0.7227; 0.0369 0.2564 0.7484; 0.7756 0.0115 0.7676; 0.4549 0.0114 0.9984; 0.2756 0.0115 0.2676; 0.7690 0.0112 0.2227; 0.5369 0.2564 0.2484; 0.2326 0.2563 0.4793; 0.7311 0.2565 0.5160; 0.4589 0.5038 0.4981; 0.2695 0.5039 0.7695; 0.7714 0.5038 0.7285; 0.5740 0.7491 0.7445; 0.2311 0.2565 0.0160; 0.9589 0.5038 0.9981; 0.2714 0.5038 0.2285; 0.0740 0.7491 0.2445; 0.2218 0.7492 0.5401; 0.7326 0.2563 0.9793; 0.7695 0.5039 0.2695; 0.7045 0.7491 0.4662; 0.2045 0.7491 0.9662; 0.7218 0.7492 0.0401"}}, "notes_on_the_results": {"doubts": ["In r²SCAN+rVV10, PBEsol and the LDA the cell is polar, so its permittivity may be a frozen ferroelectric's, and far from that at room temperature."]}, "run_times": ["a search with the learned potential PET-MAD, 3 runs (20 to 40 atoms): 56 to 192 s each on 16 vCPUs (AMD EPYC, Intel Xeon).", "PBEsol permittivity and Born charges by perturbation theory in Quantum ESPRESSO (40 atoms): 3,188 s on 32 vCPUs (AMD EPYC).", "PBEsol forces on displaced atoms in Quantum ESPRESSO, 3 runs (40 atoms): 536 to 694 s each on 32 vCPUs (AMD EPYC)."]}